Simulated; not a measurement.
{"material": "amorphous Sn₆₅Zn₃₅ oxide", "family": "amorphous oxide semiconductors", "design": {"base": "Zn", "second": "Sn", "second_percent": 65, "third": null, "third_percent": 0, "fourth": null, "fourth_percent": 0}, "nominal_atomic_percent": {"O": 62.26, "Sn": 24.53, "Zn": 13.21}, "method": "One cell of this glass, which learned potentials quenched from the melt and DFT then relaxed. One cell's values scatter about the glass's. Springs kept the hot anions from pairing. So fast a quench leaves more disorder than a real glass has, and the composition may really crystallise or unmix. VASP then calculated the cells in r²SCAN+rVV10 at one k-point, without spin. A cell counts as relaxed if no force is over 0.15 eV/Å. A learned potential proposes how the ions follow a strain or a field, and directions in which it slides are pinned. That can leave one cell's modulus a fifth too high. The moduli are Voigt's averages, an upper bound. Neighbours are counted within 1.32 times the cation's usual distance to its three nearest anions, and their means are over the cations. The mean bond length averages each kind of bond's median. The formation energy is from the elements' crystals and molecules, whose runs had their own cutoff and k-meshes, with no correction. The electrons' responses are plain r²SCAN's. ε∞ is from our DFT code, by perturbation theory on a 3×3×3 mesh, with the cells as VASP had relaxed them. The ions' part of κ is VASP's, with Born charges from a finite field at one k-point. The spectrum is VASP's, of independent electrons on a 3×3×3 mesh, with the empty bands raised by HSE06's shift. Tauc's line is fitted where α is 30,000 to 200,000 per cm, and no gap is given where it ends well below the cells' lowest transitions. The index is at 633 nm, from our DFT code's ε∞, with that spectrum's dispersion.", "check_against_measurements": {"summary": "Against measurements on dense films and bulk glasses of oxides and oxynitrides, this method's mean error, and its root-mean-square error in a change, were: density 1% low and 5% (45 cases); Young's modulus 18% low and 21% (29 cases); index 1% high and 3% (34 cases); dielectric constant κ 3% low and 37% (76 cases); Tauc gap 13% low and 23% (31 cases, and 1 with no value). Over amorphous materials of all sorts, they were 1% high and 2% for 50 bond lengths, and 1% high and 13% for 53 coordination numbers. No formation energy or thermal conductivity was compared. Those cases had ε∞ from VASP's finite field at one k-point, so the index and κ with our DFT code's ε∞ haven't been compared with measurements.", "properties": {"density": {"bar": "met", "least_change_taken_as_resolved": "12%"}, "Young's modulus": {"bar": "missed, with an error in a change of 21% (23% among films), against a bar of 11% and 64% for predicting no change", "least_change_taken_as_resolved": "26%"}, "refractive index": {"bar": "missed, with an error in a change of 4.1% among films, against a bar of 3.5% and 19% for predicting no change", "least_change_taken_as_resolved": "7%"}, "dielectric constant κ": {"bar": "missed, with an error in a change of 37% (45% among films), against a bar of 15% and 90% for predicting no change", "least_change_taken_as_resolved": "57%"}, "mean bond length": {"bar": "missed, with an error in a change of 2.7% among films, against a bar of 2% and 22% for predicting no change", "least_change_taken_as_resolved": "4%"}, "mean coordination number": {"bar": "missed, with an error in a change of 13% (15% among films), against a bar of 10% and 69% for predicting no change", "least_change_taken_as_resolved": "17%"}}}, "atoms_in_the_cell": {"O": 61, "Sn": 24, "Zn": 13}, "density_g_per_cm3": 6.501, "youngs_modulus_gpa": 118.757, "mean_coordination": 5.297, "mean_bond_length_angstrom": 2.038, "formation_energy_ev_per_atom": -1.711, "static_dielectric_constant": 15.285, "refractive_index": 2.181, "bulk_modulus_gpa": 122.819, "shear_modulus_gpa": 44.351, "electronic_dielectric_constant": 4.448, "hse06_gap_between_levels_at_gamma_ev": 2.042, "failures": [], "structure_from_the_learned_potential": {"cubic_cell_side_angstrom": 10.612, "positions_angstrom": {"O": [[0.301, 6.304, 6.087], [2.483, 4.838, 6.696], [1.674, 1.261, 3.645], [8.261, 0.164, 1.626], [6.934, 2.28, 0.388], [4.459, 1.941, 5.523], [5.424, 10.526, 0.756], [2.429, 9.2, 2.842], [7.528, 4.084, 5.455], [9.943, 3.498, 7.137], [3.984, 8.866, 8.432], [2.274, 3.482, 9.385], [9.897, 2.718, 9.598], [6.959, 1.394, 3.827], [7.631, 9.908, 5.44], [4.514, 0.497, 3.23], [4.784, 9.709, 5.804], [8.573, 6.461, 3.87], [5.143, 3.15, 2.618], [1.506, 2.253, 6.235], [8.284, 3.991, 2.503], [0.204, 5.558, 9.057], [8.645, 6.002, 7.685], [7.347, 1.284, 6.991], [5.404, 5.452, 3.888], [5.445, 4.759, 10.54], [5.02, 8.236, 3.294], [6.637, 7.092, 5.858], [9.523, 7.554, 1.167], [9.321, 8.66, 8.878], [2.212, 0.915, 8.395], [4.74, 1.79, 8.89], [5.993, 6.643, 8.347], [7.278, 3.859, 8.319], [10.337, 0.354, 7.126], [6.749, 6.232, 1.876], [10.233, 2.115, 1.656], [2.878, 4.005, 4.133], [0.258, 4.346, 4.107], [6.6, 9.587, 8.008], [1.417, 8.077, 8.515], [1.79, 7.004, 0.685], [0.131, 9.949, 0.817], [7.115, 8.409, 10.587], [2.767, 9.631, 10.581], [8.318, 0.271, 9.594], [9.52, 1.567, 4.608], [0.258, 4.908, 1.409], [3.11, 5.97, 9.309], [4.987, 4.609, 6.789], [8.262, 5.414, 10.475], [2.798, 1.507, 1.295], [2.853, 6.577, 3.986], [3.91, 7.338, 6.092], [2.939, 4.748, 1.539], [4.79, 7.303, 0.609], [7.514, 8.807, 2.983], [9.545, 8.443, 6.444], [2.014, 9.694, 5.778], [0.478, 7.062, 3.19], [10.244, 9.635, 4.09]], "Sn": [[10.012, 7.59, 4.725], [10.304, 7.198, 7.886], [6.515, 6.517, 10.288], [8.506, 10.062, 7.453], [6.665, 7.182, 3.832], [9.124, 4.43, 8.893], [6.053, 0.644, 5.531], [8.931, 5.764, 1.811], [8.956, 9.21, 0.188], [4.914, 5.076, 1.837], [3.182, 7.771, 10.066], [5.436, 8.227, 7.141], [1.585, 5.388, 2.943], [1.64, 5.121, 10.448], [8.431, 10.501, 3.647], [3.858, 5.418, 5.319], [8.811, 1.726, 0.365], [6.89, 5.301, 6.913], [0.623, 0.591, 5.234], [3.598, 10.284, 1.618], [3.435, 8.582, 4.488], [2.24, 9.665, 7.792], [3.509, 2.182, 3.637], [0.782, 4.24, 6.0]], "Zn": [[0.954, 0.808, 1.773], [8.478, 2.57, 6.154], [3.457, 1.954, 7.168], [3.643, 4.534, 8.252], [6.088, 8.836, 1.58], [6.114, 1.422, 1.959], [9.774, 3.017, 3.245], [6.1, 0.223, 9.483], [6.816, 3.671, 3.747], [3.114, 1.85, 10.041], [5.994, 3.144, 9.551], [0.79, 8.33, 1.698], [0.458, 1.959, 8.142]]}}, "structure_relaxed_by_dft": {"cubic_cell_side_angstrom": 10.609, "positions_angstrom": {"O": [[0.319, 6.31, 6.09], [2.498, 4.807, 6.691], [1.673, 1.261, 3.651], [8.249, 0.165, 1.627], [6.94, 2.3, 0.389], [4.443, 1.946, 5.517], [5.422, 10.526, 0.748], [2.425, 9.206, 2.844], [7.539, 4.091, 5.447], [9.938, 3.508, 7.141], [3.99, 8.864, 8.437], [2.29, 3.479, 9.384], [9.899, 2.716, 9.597], [6.95, 1.408, 3.828], [7.614, 9.909, 5.432], [4.513, 0.485, 3.246], [4.766, 9.712, 5.811], [8.58, 6.456, 3.866], [5.14, 3.138, 2.611], [1.502, 2.248, 6.229], [8.275, 3.975, 2.487], [0.202, 5.566, 9.07], [8.648, 6.005, 7.681], [7.322, 1.287, 6.993], [5.406, 5.451, 3.886], [5.429, 4.749, 10.532], [5.026, 8.258, 3.308], [6.628, 7.093, 5.852], [9.524, 7.542, 1.16], [9.316, 8.656, 8.877], [2.203, 0.908, 8.405], [4.739, 1.78, 8.875], [5.986, 6.636, 8.344], [7.281, 3.858, 8.31], [10.305, 0.372, 7.111], [6.749, 6.227, 1.873], [10.24, 2.117, 1.646], [2.89, 4.012, 4.116], [0.276, 4.345, 4.099], [6.6, 9.57, 8.0], [1.404, 8.096, 8.53], [1.81, 6.992, 0.717], [0.123, 9.946, 0.813], [7.108, 8.403, 10.582], [2.757, 9.632, 10.588], [8.312, 0.272, 9.584], [9.511, 1.572, 4.607], [0.257, 4.904, 1.412], [3.097, 5.981, 9.29], [5.001, 4.602, 6.784], [8.253, 5.41, 10.463], [2.811, 1.512, 1.31], [2.875, 6.58, 3.972], [3.9, 7.333, 6.098], [2.942, 4.735, 1.534], [4.784, 7.3, 0.618], [7.527, 8.802, 2.982], [9.53, 8.445, 6.441], [1.996, 9.666, 5.778], [0.505, 7.081, 3.208], [10.241, 9.644, 4.092]], "Sn": [[10.011, 7.592, 4.726], [10.302, 7.202, 7.886], [6.504, 6.512, 10.283], [8.496, 10.059, 7.446], [6.668, 7.182, 3.826], [9.125, 4.429, 8.894], [6.036, 0.652, 5.529], [8.923, 5.753, 1.802], [8.948, 9.198, 0.185], [4.914, 5.058, 1.839], [3.178, 7.771, 10.074], [5.43, 8.218, 7.136], [1.595, 5.404, 2.931], [1.646, 5.114, 10.446], [8.426, 10.507, 3.646], [3.864, 5.411, 5.319], [8.81, 1.718, 0.364], [6.899, 5.303, 6.906], [0.614, 0.591, 5.231], [3.607, 10.281, 1.623], [3.427, 8.58, 4.486], [2.257, 9.66, 7.786], [3.503, 2.181, 3.63], [0.781, 4.243, 5.999]], "Zn": [[0.951, 0.793, 1.792], [8.475, 2.567, 6.162], [3.438, 1.979, 7.167], [3.67, 4.543, 8.255], [6.086, 8.837, 1.583], [6.121, 1.422, 1.947], [9.775, 3.018, 3.244], [6.091, 0.213, 9.471], [6.817, 3.645, 3.747], [3.116, 1.837, 10.04], [5.992, 3.134, 9.536], [0.791, 8.336, 1.703], [0.445, 1.955, 8.14]]}}, "run_times": ["r²SCAN response to a field in our DFT code, 4 runs (98 to 101 atoms): 26 to 29 s each on one H100."]}